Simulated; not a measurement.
{"fragment": "Pt(CH3)2", "formula": "PtC2H6", "face": "Pt(111)", "about": "Part of a network of reactions for the thermal atomic layer deposition of Pt on itself. The slab was cut from the crystal at rev-vdW-DF2's lattice (a = 3.954 Å), and is 6.8 Å thick, with its lowest 50% of atoms held. In rev-vdW-DF2's tests of this slab with Cl, CO and an adatom, a finer k-mesh than the energies' moved an energy of adsorption by up to 0.02 eV (1.5%), a wider cell (where the site was the same) by 0.03 eV (1.7%), and more held layers by 0.04 eV (2.7%), where the percentages are of those energies' mean size.", "method": "Plane-wave PAW DFT. rev-vdW-DF2 made the structures and vibrations, from starts that learned potentials proposed, and r²SCAN+rVV10, optB88-vdW and RPBE are single points on those structures. optB88-vdW is close kin to rev-vdW-DF2, so their agreement shows little, and RPBE has no dispersion, so it binds large fragments too weakly. A star marks what is adsorbed. Each fragment is alone in its cell on a clean face, where a film that grows is crowded and rough. Energies are electronic, with no zero-point energy unless they say so. The slab is Pt76, with its lowest 38 atoms held, in a cell of 1.29 nm² by 25 Å, with a dipole correction. Its k-mesh is 2×2 shifted for structures and 3×3 shifted for energies, which are extrapolated from a Gaussian smearing of 0.2 eV. Each energy had a search for lower electronic states. rev-vdW-DF2's also tested for a magnet, and the other methods have spin only where it found one. Free molecules and solids were relaxed in rev-vdW-DF2 too, in cells and meshes of their own, and each method has one cutoff for them and the slab. Atoms count as bonded within 1.22 times the sum of their covalent radii plus 0.1 Å, and hollows of different stacking aren't told apart. Wavenumbers are with the slab held still, so by the reduced mass the stretch of a bond to one of its atoms is too low, by up to about half where that atom is much the lighter.", "search": "The learned potential PET-MAD relaxed 112 starts, which were made by docking it at random sites. It then tried 64 changes to the lowest. Another learned potential relaxed 144 more starts. DFT relaxed 4 of the proposed structures.", "known_errors": ["Against 9 binding energies of H, O and small molecules on Ru, Rh and Ir, derived from measurements, the mean absolute error was 0.33 eV (29% of the mean size) in rev-vdW-DF2, 0.49 (43%) in r²SCAN+rVV10, 0.33 (29%) in optB88-vdW and 0.29 (25%) in RPBE. In rev-vdW-DF2, all of them were too strong. RPBE's error is mostly that of NH₃ and two alkanes, which it binds too weakly or not at all. In rev-vdW-DF2, 7 differences between them of over 0.2 eV (0.61 on average) were 25% off, and 100% had the right sign. So rev-vdW-DF2 missed our pass mark (0.2 eV and 25%, with differences under 50% off and 85% right in sign). Trends between faces are barely tested. No measured case had a halogen, a precursor or a large ligand, or was on Mo or a compound.", "In all 26 whole reactions that were checked against tabulated enthalpies (of metal halides, carbonyls and RuO₄), all four methods put the way from the gaseous precursor to the film too far uphill, by a mean 1.6 to 1.9 eV a molecule (47% to 57% of the mean size). Their spread doesn't show this error, and how it's shared among the steps is unknown.", "A random 75 early fragments were searched again, about three times as hard and from another seed. In rev-vdW-DF2 that found a state over 0.1 eV lower (3% of a mean formation energy) in 6 of them, by at most 0.8 eV. The larger ones among them had had about 50 to 65 starts on PET-MAD, where later ones have 112."], "first_starts_that_became_something_else_on_PET-MAD": {"Pt(CH3)* + CH3*": 4}, "formation_energy_eV": {"reaction": "Pt(solid) + 2 CH4(g) → Pt(CH3)2* + H2(g)", "rev-vdW-DF2": 1.35, "r²SCAN+rVV10": 1.28, "optB88-vdW": 1.27, "RPBE": 1.83, "range": "0.56 eV, 39% of their mean size (0.08 eV without RPBE)", "signs": "agree"}, "in_rev-vdW-DF2": {"bonded": "Pt to 3 Pt", "bonds_to_the_slab_Å": {"Pt1–Pt(s)": [2.57, 2.57, 2.89]}, "own_bonds_Å": {"Pt1–C2": 2.04, "C2–H3": 1.1, "C2–H4": 1.1, "C2–H5": 1.1, "Pt1–C6": 2.04, "C6–H7": 1.1, "C6–H8": 1.1, "C6–H9": 1.1}, "bader_charge_e": 0.17, "bader_charges_e": {"Pt1": 0.2, "C2": -0.11, "H3": 0.02, "H4": 0.02, "H5": 0.03, "C6": -0.1, "H7": 0.04, "H8": 0.03, "H9": 0.03}, "work_function_eV": {"clean": 5.95, "with_it": 5.38}, "d_band_centre_of_the_bonded_atoms_when_clean_eV": -2.18, "largest_move_of_a_slab_atom_Å": 0.13, "wavenumbers_cm-1": "27 36 55 73 89 93 112 116 181 523 546 713 752 755 783 1163 1187 1370 1377 1384 1390 2920 2929 3016 3021 3027 3036", "structure_Å": "Pt1 0.00 0.00 2.04; C2 0.56 1.24 3.56; H3 1.43 0.79 4.07; H4 -0.28 1.38 4.26; H5 0.84 2.21 3.10; C6 -0.65 -1.33 3.44; H7 -0.81 -2.31 2.96; H8 -1.60 -0.93 3.82; H9 0.09 -1.40 4.24; Pt(s) -0.82 -1.91 0.03; Pt(s) -1.26 0.92 0.00; Pt(s) 1.54 -0.29 0.00"}, "run_times": ["a search for a fragment's poses with the learned potential PET-MAD (85 atoms): 702 s on 16 vCPUs (Intel Xeon).", "relaxations with a learned potential, and not DFT (85 atoms): 21 s on one shared H100.", "rev-vdW-DF2 relaxation of a slab, 5 runs (76 to 85 atoms): 85 to 994 s each on 16 vCPUs (AMD EPYC, Intel Xeon).", "rev-vdW-DF2 single point on a slab, with a search for lower electronic states, 3 runs (76 to 85 atoms): 26 to 1,637 s each on 16 vCPUs (AMD EPYC, Intel Xeon).", "r²SCAN+rVV10 single point on a slab, with a search for lower electronic states, 2 runs (76 to 85 atoms): 201 to 334 s each on 16 vCPUs (AMD EPYC).", "optB88-vdW single point on a slab, with a search for lower electronic states, 2 runs (76 to 85 atoms): 106 to 110 s each on 16 vCPUs (AMD EPYC, Intel Xeon).", "RPBE single point on a slab, with a search for lower electronic states, 2 runs (76 to 85 atoms): 82 to 88 s each on 16 vCPUs (AMD EPYC, Intel Xeon).", "rev-vdW-DF2 force constants of an adsorbate by finite differences in the DFT code, 2 runs (85 atoms): 724 to 2,483 s each on 16 vCPUs (AMD EPYC, Intel Xeon)."]}